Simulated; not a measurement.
{"formula": "HgZnTe2", "space_group": "Pna2_1", "property": "lattice thermal conductivity", "of": {"temperature_K": 600}, "method": {"name": "the phonons' Boltzmann equation with three-phonon, four-phonon and isotope scattering, and wave-like tunnelling between branches, on forces from r²SCAN+rVV10", "program": "The DFT code, phono3py 4.13 and FourPhonon 1.3, with our own scripts for the force constants", "known_error": "In our tests near 300 K, some in PBEsol, crystals that were too anharmonic for this method or had imaginary modes came out at 0.3 to 4 times the measured value."}, "notes": ["Hg and Zn are ordered here on sites with like surroundings, over which a real sample may mix them at random. The conductivity is the ordered model's. Scattering by disorder is left out, so the disordered alloy's may be several times lower, above all where it mixes unlike masses.", "An element's sites are numbered in the order in which the structure lists them.", "Wavevectors q are in the reciprocal axes of the conventional cell.", "The values leave out spin–orbit coupling.", "The remaining notes are on the crystal's structure and ground state.", "The ground state's two gaps alone don't show whether spin–orbit coupling has inverted the bands.", "Without spin–orbit coupling, a narrow gap in r²SCAN+rVV10 of a compound of Sb, Te, Hg or Tl can be too wide as well as too narrow.", "With spin–orbit coupling a gap in r²SCAN+rVV10 is usually too narrow, unless the bands are inverted, so it needn't be nearer the real one than the gap without."], "caution": "Some of these results are doubtful; see the notes after them.", "values": {"conductivity_W_per_m_K": null}, "structure": {"cell": {"a": 7.673, "b": 8.883, "c": 7.317}, "sites": [["Hg", "4a", 0.0865, 0.1242, 0], ["Zn", "4a", 0.079, 0.6255, 0.0032], ["Te", "4a", 0.0714, 0.6139, 0.6428], ["Te", "4a", 0.0948, 0.1362, 0.6148]], "relaxed_in": "r²SCAN+rVV10", "starting_structure": "a calculated one from the Alexandria database"}, "ground_state": {"method": "r²SCAN+rVV10", "program": "dft", "energy_above_hull_meV_per_atom": 8, "magnetic_order": "none"}, "notes_on_the_results": {"notes": ["The conductivity isn't settled, since in displacements as large as thermal motion's at 600 K the cubic forces are 35.1% of the harmonic ones, and we trust force constants of the lattice at rest only up to 30%. The fitted force constants give no imaginary phonon.", "Its phonons' widths are on average 11.1% of their frequencies, where we trust this perturbation theory only up to 8%. Without four-phonon scattering, whose calculated rates are unsure once they are so high, the mean width would be 6.4%. The solution itself came to 0.42 W/(m K), as a mean over directions. That and the figures below may be far off, and count as no values. In our tests, crystals that were too anharmonic mostly came out at 0.4 to 0.9 times their measured conductivities, but CuI at 4 times. The force constants were fitted to the forces in 86 randomly displaced supercells, with Born charges found by perturbation theory with r²SCAN.", "By direction, the solution came to 0.40 W/(m K) along a, 0.40 along b and 0.45 along c.", "The heat capacity is 1.32 MJ/(m³ K). In displacements as large as classical thermal motion's, the cubic forces are 35% of the harmonic ones. The strongest bonds set that figure, which says little of a loosely held atom. Over all the modes, most of which carry little heat, the phonons' widths are on average 11.1% of their frequencies, and would be 6.4% without four-phonon scattering. Four-phonon collisions make 39% of the scattering of those that carry the heat.", "Half of the heat is carried by phonons below 18 cm⁻¹, and nine tenths below 77, in a spectrum that reaches 193 and whose widest gap runs from 145 to 166. Half is carried by free paths of over 13 nm, in modes that hold 0.36% of the heat capacity. Half is carried by phonons that are faster than 1.4 km/s, and half by those that live longer than 7.9 ps. These medians follow whichever modes still carry the heat, so more scattering can raise them.", "By frequency, in steps of 10 cm⁻¹ from zero, the shares of the heat are 22, 33, 7, 6, 3, 3, 9, 9 and 4%, with 4% above 90. By branch, counted from the lowest at each wavevector, the first 6 carry 26, 25, 7, 0, 1 and 1%, and the other 42 together 39%.", "These are the 8 modes with the largest shares of the heat on this mesh of 441 wavevectors, each with its number of equivalent wavevectors, its frequency, speed and lifetime, and their joint share: branch 2 at q = (0, 0, 1/9), ×2, 7 cm⁻¹, 1.3 km/s, 130 ps, 4.6%; branch 1 at q = (0, 0, 1/9), ×2, 7 cm⁻¹, 1.3 km/s, 120 ps, 4.5%; branch 2 at q = (1/7, 0, 0), ×2, 9 cm⁻¹, 1.4 km/s, 73 ps, 3.8%; branch 1 at q = (1/7, 0, 0), ×2, 9 cm⁻¹, 1.4 km/s, 66 ps, 3.7%; branch 2 at q = (0, 1/7, 0), ×2, 8 cm⁻¹, 1.5 km/s, 73 ps, 3.7%; branch 1 at q = (1/7, 0, 1/9), ×4, 12 cm⁻¹, 1.3 km/s, 44 ps, 3.4%; branch 3 at q = (0, 1/7, 0), ×2, 17 cm⁻¹, 3.0 km/s, 15 ps, 3.1%; branch 1 at q = (0, 1/7, 1/9), ×4, 10 cm⁻¹, 1.4 km/s, 38 ps, 2.9%. The modes nearest Γ also stand for the longer waves that the mesh misses, so their shares, and those of the lowest frequencies, depend on the mesh. The four-phonon rates are sampled at random, so the lifetime and share of a mode that is scattered mostly that way can be far off.", "It would be 71% higher without four-phonon scattering, the same with one isotope of each element, and the same by relaxation times, which treat every collision as resisting the flow. Tunnelling between modes gives 30% of it, or 0.12 W/(m K), which is left out of the shares of the heat above. Our own correction for the longest sound waves, which phono3py's mesh samples poorly, gives 12% of the conductivity. In grains of 100 nm, whose walls scatter every phonon, it is 0.35 W/(m K), or 83% as much. That includes 0.12 W/(m K) of tunnelling, which was calculated again with the walls' scattering added to the modes' widths. Of the heat in those grains, tunnelling aside, half is carried below 29 cm⁻¹ and nine tenths below 81, and the lowest three branches carry 46%. With tunnelling, the conductivity within such a grain is 0.33 W/(m K) along a, 0.35 along b and 0.36 along c. Tunnelling isn't calculated again for the mean values without four-phonon scattering and with one isotope of each element, but is held at 0.12 W/(m K).", "By the fitted force constants, the lowest optical mode at Γ is 22 cm⁻¹, moving the atoms mostly along b, with 65% of its kinetic energy on Hg and 30% on Te (21% on Te2); and the lowest mode of the waves that double the cell, at q = (1/2, 0, 0), is 19 cm⁻¹, with 65% of its kinetic energy on Hg and 31% on Te (16% on Te2 and 15% on Te1). Under 40 cm⁻¹ the fit can be off by tens of cm⁻¹, and can hide a weak instability. A mode can be low because its atoms are heavy, so these shares needn't show which atom is held most loosely.", "At 600 K its phonons are strongly damped. Heat then also shifts their frequencies, which is left out, and can change the value by a third or more.", "A separate calculation of its harmonic spectrum, by frozen waves, found no imaginary mode at its own wavevectors.", "The remaining notes are on the crystal's structure and ground state.", "Another structure of this formula, one built by analogy in space group I-42d, lies 5 meV per atom below the crystal."]}, "run_times": {"this_property": ["Drawing of randomly displaced supercells: 1 s on 4 vCPUs (AMD EPYC).", "r²SCAN+rVV10 single point, 90 runs: from 13 s (64 atoms, 4 k-points) to 94 s (80 atoms, 2×2×2 k-mesh) on 16 vCPUs, summing to 53 min.", "r²SCAN DFPT permittivity and Born charges with their ground state (16 atoms, 96 k-points, further k-points of its own for the field's response): 5.3 min on 16 vCPUs (Intel Xeon).", "phono3py and FourPhonon, phonon Boltzmann transport with three-phonon scattering and randomly sampled four-phonon processes, after a fit of force constants to given forces (16 atoms, 441 three-phonon q-points): 2.8 min on 16 vCPUs (AMD EPYC).", "Together these used 16 vCPU-hours."]}}